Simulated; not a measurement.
{"formula": "GdMnB4", "space_group": "Pbam", "property": "Bader charges", "method": {"name": "r²SCAN, with Bader's analysis of the density", "program": "our DFT code", "known_error": "In our tests on over 100 crystals, our DFT code's and VASP's mean charges of an element differed by 0.01 e in the median, and by about 0.3 e at most, in perchlorates, where our DFT code's match a calculation with all the electrons."}, "notes": ["A Bader charge is not an oxidation state: in a salt it's usually smaller, and in an alloy it also counts how the atoms share the space.", "Our own script averages the atoms' charges, and gives any maximum of the density on a bond between two like atoms of a non-metal or metalloid to those atoms.", "Electrons between the atoms, as in an electride, count as an atom's unless the density has a maximum there.", "The remaining notes are on the crystal's structure and ground state.", "r²SCAN can give a metal moments that are too large, or that the real one lacks, and can choose the wrong order."], "caution": "The crystal's structure or ground state is in some doubt; see the notes after the results.", "values": {"mean_charges_e": {"Gd": 1.6, "Mn": 0.71, "B": -0.58}, "mean_basin_volumes_Å3": {"Gd": 14.0, "Mn": 9.7, "B": 8.8}}, "structure": {"cell": {"a": 5.973, "b": 11.568, "c": 3.422}, "sites": [["Gd", "4g", 0.1261, 0.1506, 0], ["Mn", "4g", 0.1313, 0.4139, 0], ["B", "4h", 0.0227, 0.6899, 0.5], ["B", "4h", 0.1121, 0.5462, 0.5], ["B", "4h", 0.1397, 0.9674, 0.5], ["B", "4h", 0.2181, 0.8157, 0.5]], "relaxed_in": "r²SCAN", "starting_structure": "a measured one from the Crystallography Open Database"}, "ground_state": {"method": "r²SCAN", "program": "our DFT code", "energy_above_hull_meV_per_atom": 0, "magnetic_order": "ferrimagnetic", "kind_of_order_is_decided_in_this_method": false}, "notes_on_the_results": {"notes": ["The remaining notes are on the crystal's structure and ground state.", "The magnetic order is undecided, since the lowest states are too close to rank with confidence."]}, "run_times": {"this_property": ["Our DFT code, r²SCAN single point with Bader charges (24 atoms, 360 k-points, spin-polarised): 81 s on 16 vCPUs (AMD EPYC)."]}}